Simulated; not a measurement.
{"formula": "BaMgBiH", "space_group": "P3m1", "property": "band gap under pressure", "method": {"name": "r²SCAN+rVV10, from cells of slightly less and more volume with the shape and atoms relaxed, at 0 K", "program": "dft", "known_error": "In our tests of r²SCAN on nine mostly stiff crystals without moments, the gap's dE/d ln V was on average 1.0 eV from the measured one and its dE/dP 7 meV per GPa, though a soft crystal's error per GPa can be many times that."}, "notes": ["The slopes leave out spin–orbit coupling, which can change them.", "The remaining notes are on the crystal's structure and ground state.", "Without spin–orbit coupling, the gap in r²SCAN+rVV10 of a compound of Pb, Bi or Po can be far wider than the real one, as it is in PbTe and Bi₂Te₃.", "With spin–orbit coupling a gap in r²SCAN+rVV10 is usually too narrow, so it needn't be nearer the real one than the gap without."], "caution": "Some of these results are doubtful; see the notes after them.", "values": {"gap_slope_with_pressure_meV_per_GPa": -26.7, "gap_slope_with_log_volume_eV": 0.86, "least_direct_gap_slope_with_log_volume_eV": -1.95, "hydrostatic_bulk_modulus_GPa": 32.0}, "structure": {"cell": {"a": 4.815, "c": 5.253}, "sites": [["Ba", "1a", 0, 0, 0], ["Mg", "1b", "1/3", "2/3", 0.4356], ["Bi", "1c", "2/3", "1/3", 0.5464], ["H", "1b", "1/3", "2/3", 0.0745]], "relaxed_in": "r²SCAN+rVV10", "starting_structure": "a calculated one from the Alexandria database"}, "ground_state": {"method": "r²SCAN+rVV10", "program": "dft", "energy_above_hull_meV_per_atom": 0, "band_gap_eV": 1.82, "band_gap_with_spin_orbit_eV": 1.4, "magnetic_order": "none"}, "notes_on_the_results": {"notes": ["With 2% less and more volume (steps of 0.02 in ln V), and the shape and atoms relaxed, the pressure changes by +0.66 and −0.62 GPa, which is a bulk modulus of 32.0 GPa. Each 1% of volume changes a by 0.19% and c by 0.62%.", "The r²SCAN+rVV10 gap changes by −17 meV when squeezed and by +17 meV when stretched, so dE/d ln V is 0.86 eV and dE/dP is −26.7 meV per GPa.", "The least direct gap changes by +39 meV when squeezed and by −39 meV when stretched, so its dE/d ln V is −1.95 eV and its dE/dP is 60.8 meV per GPa.", "A slope of under 1 eV in the volume is within the method's error, so even its sign is unsure."]}, "run_times": {"this_property": ["r²SCAN+rVV10 relaxation in a fixed cell, 5 runs (4 atoms, 448 k-points): from 10 s (1 step) to 19 s (4 steps) on 4 vCPUs (Intel Xeon), summing to 68 s.", "r²SCAN+rVV10 single point with band energies, 3 runs (4 atoms, 5×5×5 k-mesh, bands at 40 k-points): 9 to 11 s each on 4 vCPUs (Intel Xeon), summing to 29 s.", "Together these used 6.5 vCPU-minutes."]}}